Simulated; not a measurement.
{"formula": "Na4U3HfN8", "space_group": "R-3m", "property": "relaxed structure and formation energy", "method": {"name": "r²SCAN", "program": "dft", "known_error": "On compounds of Pa to Cm in our tests, with or without rVV10, it missed over 50 measured formation enthalpies by 0.07 to 0.08 eV per atom and 147 volumes by 2.2% on average. Its competing phases and elements may have used any of our builds. Put on one zero, their energies agreed within 0.13 meV per atom in nine of ten, but about one magnetic run in fifty ended in another state."}, "notes": ["A learned potential took the relaxation's first steps, and DFT finished it. No distortion of lower symmetry was looked for, except any that an order of spins or orbitals brings, so the crystal may be unstable against one.", "The values with spin–orbit coupling rest on a further run, with no atom moved and the spins started along c. All the others leave it out. With Pa to Cm we haven't tested the coupling's effect on the formation energy against measurement, and it can differ much between functionals and between programs.", "The hull is built from a list of measured and predicted phases of these elements, in the same method. Most of those were relaxed by a learned potential and then loosely by DFT, which in a few left the potential's cell as it was.", "In our tests the cohesive energies of 22 transition metals missed by 0.4 eV per atom on average, and a compound carries its elements' errors in proportion.", "In our tests the cohesive energies of Th to Cm missed by up to 1 eV per atom.", "A label such as Na1 counts that element's sites, in the structure's order.", "The formation energy is relative to bcc Na, α-U, hcp Hf and N₂ molecules.", "Our list of phases has no other structure of this formula, so none was compared.", "A partly filled 5f shell has several states in r²SCAN, and a calculation can end in one that is up to 0.1 eV per atom above the lowest, with another gap and another ranking of the magnetic orders. In our tests against measurement, r²SCAN bound U₂N₃ too strongly, by 0.12 to 0.15 eV per atom, though it had UN's formation energy right.", "The moments on uranium are the spins alone, without the orbital moment, which opposes the spin and is usually as large or larger. The real moments on uranium, and their order, may be quite different, or they may vanish.", "Uranium has no stable isotope, so this crystal is radioactive.", "Whether the band gap is direct is left open, since the calculated cell, of 32 atoms, is nearly 8 copies of a smaller one, whose bands it folds together. r²SCAN puts the filled 5f levels of uranium too high and the empty ones too low, so the real gap may be much wider than r²SCAN's.", "Its band edges weren't searched for again with spin–orbit coupling, so its gap with that may be too wide. Its two gaps alone don't show whether spin–orbit coupling has inverted the bands.", "With spin–orbit coupling a gap in r²SCAN is usually too narrow, unless the bands are inverted, so it needn't be nearer the real one than the gap without.", "r²SCAN can choose the wrong magnetic order, or give one to a crystal that really has none."], "values": {"formation_energy_eV_per_atom": -1.286, "energy_above_hull_meV_per_atom": 8, "cohesive_energy_eV_per_atom": 5.37, "band_gap_eV": 0.56, "density_g_per_cm3": 7.92, "volume_Å3_per_atom": 14.38, "magnetic_order": "antiferromagnetic", "kind_of_order_is_decided_in_this_method": true, "net_moment_μB_per_formula_unit": 0.0, "formation_energy_with_spin_orbit_eV_per_atom": -1.321, "band_gap_with_spin_orbit_eV": 0.36, "dimensions_of_bonding": 3, "is_polar": false, "nearest_neighbours_Å": {"U–N": 2.24, "Hf–N": 2.25, "Na–N": 2.65}, "neighbours": {"Na1": "6 N at 2.65 Å [NaN₆ octahedron, angles 80 to 100°]", "Na2": "6 N (2 at 2.65 and 4 at 2.66 Å) [NaN₆ octahedron, angles 80 to 100°]", "U": "6 N at 2.24 Å, 4 U at 3.43 Å, 2 Hf at 3.43 Å and 6 Na at 3.44 Å [UN₆ octahedron, angles 80 to 100°]", "Hf": "6 N at 2.25 Å, 6 U at 3.43 Å and 6 Na at 3.44 Å [HfN₆ octahedron, angles 80 to 100°]", "N1": "3 U at 2.24 Å and 3 Na at 2.65 Å", "N2": "2 U at 2.24 Å, 1 Hf at 2.25 Å and 3 Na (1 at 2.65 and 2 at 2.66 Å)"}, "shortest_distances_of_other_pairs_Å": {"Na–Na": 3.43}, "lowest_mixture_of_other_formulas": [{"formula": "Na3U2HfN6", "space_group": "C2/m", "share_of_atoms": 0.75, "formation_energy_eV_per_atom": -1.3, "structure_is_from": "Alexandria"}, {"formula": "NaUN2", "space_group": "R-3m", "share_of_atoms": 0.25, "formation_energy_eV_per_atom": -1.274, "structure_is_from": "Alexandria"}], "energy_above_that_mixture_meV_per_atom": 8}, "structure": {"cell": {"a": 6.866, "c": 16.903}, "sites": [["Na", "3a", 0, 0, 0], ["Na", "9e", 0.5, 0, 0], ["U", "9d", 0.5, 0, 0.5], ["Hf", "3b", 0, 0, 0.5], ["N", "6c", 0, 0, 0.229], ["N", "18h", 0.1662, 0.8338, 0.1048]], "relaxed_in": "r²SCAN", "before_relaxation": {"source": "a calculated one from the Alexandria database", "space_group": "R-3m", "cell": {"a": 6.879, "c": 17.085}, "sites": [["Na", "3a", 0, 0, 0], ["Na", "9e", 0.5, 0, 0], ["U", "9d", 0.5, 0, 0.5], ["Hf", "3b", 0, 0, 0.5], ["N", "6c", 0, 0, 0.2282], ["N", "18h", 0.1658, 0.8342, 0.1054]]}}, "notes_on_the_results": {"notes": ["Through its 6 N, Na1 shares edges with 6 Na and 6 U, and corners with 6 Hf. Through its 6 N, Na2 shares edges with 6 Na, 4 U and 2 Hf, and corners with 6 U. Through its 6 N, U shares edges with 6 Na, 4 U and 2 Hf, and corners with 6 Na. Through its 6 N, Hf shares edges with 6 Na and 6 U, and corners with 6 Na.", "In its magnetic order, a distortion strains the crystal by up to 0.3% and shifts atoms by up to 0.05 Å, which is averaged out in the structure that is given. Before that averaging, 1/3 of U has 6 N (4 at 2.20 and 2 at 2.21 Å) and 2/3 has 6 N (2 at 2.24, 2 at 2.26 and 2 at 2.27 Å)."]}, "run_times": {"relaxation_and_ground_state": ["The learned potential PET-OMat, first guess at the structure, which DFT may not use (16 atoms): 9 s on 4 vCPUs (Intel Xeon).", "r²SCAN single point, 3 runs (16 atoms): from 7 s (5×5×5 k-mesh, light settings) to 11 s (5×5×5 k-mesh, spin-polarised, light settings) on 4 vCPUs (AMD EPYC), summing to 27 s.", "r²SCAN single point, 11 runs (spin-polarised): from 8 s (16 atoms, 196 k-points, light settings) to 3.4 min (32 atoms, 512 k-points) on 16 vCPUs (Intel Xeon), summing to 13 min.", "r²SCAN relaxation, 7 runs (spin-polarised): from 1.9 min (16 atoms, 6×6×6 k-mesh, 5 steps) to 28 min (32 atoms, 512 k-points, 2 steps) on 16 vCPUs, summing to 66 min.", "r²SCAN single point with band energies, 3 runs (32 atoms, spin-polarised): from 52 s (30 k-points, bands at 13 k-points) to 8.5 min (512 k-points, bands at 15 k-points) on 16 vCPUs (Intel Xeon), summing to 16 min.", "r²SCAN+SOC single point with band energies (32 atoms, 30 k-points, bands at 13 k-points): 1.9 min on 16 vCPUs (Intel Xeon).", "Together these used 26 vCPU-hours."]}}